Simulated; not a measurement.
{"formula": "Tl2ScCl5", "space_group": "Cmcm", "property": "Bader charges", "method": {"name": "r²SCAN+rVV10, with Bader's analysis of the density", "program": "our DFT code", "known_error": "In our tests on over 100 crystals, our DFT code's and VASP's mean charges of an element differed by 0.01 e in the median, and by about 0.3 e at most, in perchlorates, where our DFT code's match a calculation with all the electrons."}, "notes": ["A Bader charge is not an oxidation state: in a salt it's usually smaller, and in an alloy it also counts how the atoms share the space.", "Our own script averages the atoms' charges, and gives any maximum of the density on a bond between two like atoms of a non-metal or metalloid to those atoms.", "The values leave out spin–orbit coupling.", "The remaining notes are on the crystal's structure and ground state.", "The gap of a halide in r²SCAN+rVV10 is typically 25 to 35% too narrow, by our tests."], "structure": {"cell": {"a": 5.137, "b": 16.637, "c": 12.522}, "sites": [["Tl", "8f", 0, 0.139, 0.097], ["Sc", "4c", 0, 0.8397, 0.25], ["Cl", "4c", 0, 0.3244, 0.25], ["Cl", "8f", 0, 0.0563, 0.6148], ["Cl", "8f", 0, 0.2628, 0.6032]], "relaxed_in": "r²SCAN+rVV10", "starting_structure": "a calculated one from the Alexandria database"}, "values": {"mean_charges_e": {"Tl": 0.76, "Sc": 2.02, "Cl": -0.71}, "mean_basin_volumes_Å3": {"Tl": 32.9, "Sc": 9.8, "Cl": 31.7}}, "ground_state": {"method": "r²SCAN+rVV10", "program": "our DFT code", "energy_above_hull_meV_per_atom": 99, "magnetic_order": "none"}, "notes_on_the_results": {"notes": ["The basins leave out 13% of the cell, where the density is under 0.001 electrons per bohr³."]}, "run_times": {"this_property": ["Our DFT code, r²SCAN+rVV10 single point with Bader charges (16 atoms, 96 k-points): 8 s on 16 vCPUs (AMD EPYC)."]}}